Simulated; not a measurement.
{"formula": "RbV2IO8", "space_group": "C2/m", "property": "spin–orbit splittings at the band edges", "method": {"name": "r²SCAN with spin–orbit coupling", "program": "dft", "known_error": "In our tests on 11 semiconductors with no atom heavier than tellurium, r²SCAN's split-off energies were typically 5% under the measured ones (in Carrier and Wei, arXiv:cond-mat/0403409), while its gaps are usually too narrow, and its spin splittings have had only one test against measurement (Sakano et al., arXiv:1205.3005)."}, "notes": ["The bands, and so the gap, were made self-consistent with spin–orbit coupling, with no atom moved.", "The crystal has an inversion, which with time reversal keeps every level twofold, so no band's spins are split.", "Coordinates of k are in the reciprocal axes of the conventional cell.", "The remaining notes are on the crystal's structure and ground state.", "The gap in r²SCAN is typically 20 to 30% too narrow, by our tests."], "values": {"r²SCAN_gap_without_the_coupling_eV": 1.83, "r²SCAN_gap_with_the_coupling_eV": 1.76, "valence_top_at": "Γ", "conduction_bottom_at": "near k = (0.99, 0, 0)", "valence_spin_splitting_meV": 0, "valence_spin_splitting_coefficient_α_eV_Å": 0, "conduction_spin_splitting_meV": 0, "conduction_spin_splitting_coefficient_α_eV_Å": 0}, "structure": {"cell": {"a": 8.886, "b": 5.744, "c": 8.228, "beta": 94.7}, "sites": [["Rb", "2a", 0, 0, 0], ["V", "4i", 0.376, 0, 0.7], ["I", "2c", 0, 0, 0.5], ["O", "4i", 0.2306, 0, 0.5455], ["O", "4i", 0.3141, 0, 0.8786], ["O", "8j", 0.0141, 0.2468, 0.3192]], "relaxed_in": "r²SCAN", "starting_structure": "a calculated one from the Alexandria database"}, "ground_state": {"method": "r²SCAN", "program": "dft", "energy_above_hull_meV_per_atom": 78, "magnetic_order": "none"}, "notes_on_the_results": {"notes": ["Without the coupling, neither edge is a threefold level that lies clear of the other bands, so no split-off energy is given."]}, "run_times": {"this_property": ["r²SCAN+SOC single point with band energies (12 atoms, 48 k-points, with a search for the band edges over many further k-points): 12 s on 16 vCPUs (Intel Xeon)."]}}